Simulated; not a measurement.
{"material": "I4/mmm Pt₂Si(101) on P4/nmm ZrSiSe(001)", "family": "joints between two conductors", "design": {"substrate": "ZrSiSe", "film": "Pt2Si", "fit": 1}, "method": "One abrupt interface between two stoichiometric slabs in vacuum, at 0 K, with the film strained to the substrate. Indices are on the axes of each space group's standard setting. Each crystal was relaxed beforehand in r²SCAN+rVV10 in VASP. The learned potential PET-MAD ranked its faces and endings, and with D3 chose the arrangement, and but for magnetic metals and some other magnets set the film's thinning and inner displacements and each slab's far face, which DFT holds as they are. r²SCAN+rVV10 in our DFT code (PAW, 480 eV, dipole correction) relaxed up to 6 Å on each side of the interface, and the same atoms of each slab alone, for up to three pairs of endings. The values are those of the pair with the highest work of separation less the cost of its two cuts, which is the potential's less what the bare slabs gain in DFT.", "check_against_measurements": {"summary": "The works were compared with published values for 30 pairs. The 6 pairs of solid elements, whose values rest on estimated surface energies, were 0.27 J/m² off (root mean square), but the 24 of a metal on a carbide, nitride or boride, mostly measured as liquid drops and then raised by 28% (the median by which the solid metals' calculated surface energies exceed their liquids' measured surface tensions), were 1.3 J/m² too high on average, and their differences hardly beat predicting none (1.15 against 1.26 J/m²). The work functions of 41 faces, nearly all of elements, were 0.31 eV off, and 0.11 eV too low on average. Works between other compounds, and the distance, are unchecked. About a fifth of the library was added after this comparison: most of its magnets, ordered alloys and semimetals, every crystal of over 24 atoms, and those with Pr, Nd or a noble gas.", "properties": {"work of separation": {"bar": "missed, with an error in a change of 1.18 J/m², against a bar of 0.45 and 1.44 for predicting no change", "least_change_taken_as_resolved": "1.45 J/m²"}, "contact potential": {"bar": "missed, with an error in a change of 0.41 eV, against a bar of 0.30 and 0.82 for predicting no change", "least_change_taken_as_resolved": "0.45 eV"}}}, "warnings": ["Nothing tests how far the two crystals would react in time, or whether this interface could be grown. Other faces, endings or oxygen contents can give very different values."], "caution": "Some of these results are doubtful; see the notes after them.", "substrate": {"formula": "ZrSiSe", "space_group": "P4/nmm", "lattice_lengths_A": [3.61, 3.61, 8.538], "face": "(001)", "cells_in_the_ending": 1, "outer_planes_before_relaxing": "Se, Zr at 1.0 Å", "on_the_relaxed_bare_face": "each element's outermost atom lies at a depth of 0.0 Å for Se, 1.1 Å for Zr and 3.3 Å for Si", "bare_work_function_eV": 4.88}, "film": {"formula": "Pt2Si", "space_group": "I4/mmm", "lattice_lengths_A": [3.938, 3.938, 5.954], "face": "(101)", "cells_in_the_ending": 1, "outer_planes_before_relaxing": "Pt, Si at 0.8 Å, Pt at 1.6 Å", "on_the_relaxed_bare_face": "each element's outermost atom lies at a depth of 0.0 Å for Pt and 0.4 Å for Si", "note": "The lattice lengths are the unstrained crystal's, and the bare levels the strained film's.", "bare_work_function_eV": 5.18}, "fit": "9 cells of Pt₂Si(101) on 10 of ZrSiSe(001), with [10-1] along [100], in 130.3 Å² and 228 atoms; the film is strained by +1.8% and +1.1% in the plane and −1.5% along its normal", "values": {"work_of_separation_J_per_m2": 0.88, "shortest_distance_across_A": 2.5, "contact_potential_eV": 0.29}, "standard_errors": {}, "definitions": {"work_of_separation_J_per_m2": "The energy to part the interface into two relaxed slabs, with the film still strained.", "shortest_distance_across_A": "The shortest distance between an atom of the substrate and one of the film.", "contact_potential_eV": "The film's work function less the substrate's, on the bare faces that join."}, "search": ["the learned potential PET-MAD, with D3's dispersion, relaxed 32 placings, and has a work of separation of 1.11 J/m² for this one", "ZrSiSe ends, before relaxing and in one cell of its face, in Se, Zr at 1.0 Å", "Pt₂Si ends, before relaxing and in one cell of its face, in Pt, Si at 0.8 Å, Pt at 1.6 Å"], "other_endings": [], "bonding": "shortest distance across 2.50 Å (Pt–Se, the film's atom first); contacts within 1.17 times their covalent radii and 0.7 Å of both atoms' shortest: Pt–Se 6.9 per nm² at 2.50–2.94 Å", "structure": {"cell_A": [[-7.219, 0.0, 0.0], [-3.61, -18.048, 0.0], [0.0, 0.0, 43.2]], "symbols": "Se Zr Si Si Zr Se Se Zr Si Si Zr Se Se Zr Si Si Zr Se Se Zr Si Si Zr Se Se Zr Si Si Zr Se Se Zr Si Si Zr Se Se Zr Si Si Zr Se Se Zr Si Si Zr Se Se Zr Si Si Zr Se Se Zr Si Si Zr Se Se Zr Si Si Zr Se Se Zr Si Si Zr Se Se Zr Si Si Zr Se Se Zr Si Si Zr Se Se Zr Si Si Zr Se Se Zr Si Si Zr Se Se Zr Si Si Zr Se Se Zr Si Si Zr Se Se Zr Si Si Zr Se Se Zr Si Si Zr Se Pt Si Pt Pt Si Pt Pt Si Pt Pt Si Pt Pt Si Pt Pt Si Pt Pt Si Pt Pt Si Pt Pt Si Pt Pt Si Pt Pt Si Pt Pt Si Pt Pt Si Pt Pt Si Pt Pt Si Pt Pt Si Pt Pt Si Pt Pt Si Pt Pt Si Pt Pt Si Pt Pt Si Pt Pt Si Pt Pt Si Pt Pt Si Pt Pt Si Pt Pt Si Pt Pt Si Pt Pt Si Pt Pt Si Pt Pt Si Pt Pt Si Pt Pt Si Pt Pt Si Pt Pt Si Pt Pt Si Pt Pt Si Pt", "substrate_atoms": 120, "positions_from_the_learned_potential_A": [[-5.42, -14.44, 7.51], [-7.22, -12.63, 8.64], [-7.22, -14.44, 10.78], [-5.42, -12.63, 10.78], [-5.41, -14.44, 12.94], [-7.22, -12.63, 13.97], [-5.41, -14.44, 16.13], [-7.22, -12.63, 17.17], [-7.22, -14.44, 19.3], [-5.41, -12.63, 19.3], [-5.4, -14.42, 21.44], [-7.22, -12.63, 22.48], [-5.42, -10.83, 7.51], [-7.22, -9.02, 8.64], [-7.22, -10.83, 10.78], [-5.42, -9.02, 10.78], [-5.41, -10.83, 12.94], [-7.22, -9.02, 13.97], [-5.41, -10.83, 16.13], [-7.22, -9.02, 17.17], [-7.22, -10.83, 19.29], [-5.41, -9.03, 19.31], [-5.4, -10.84, 21.43], [-7.22, -9.04, 22.49], [-5.42, -7.22, 7.51], [-7.22, -5.41, 8.64], [-7.22, -7.22, 10.78], [-5.42, -5.42, 10.78], [-5.41, -7.22, 12.94], [-7.22, -5.41, 13.97], [-5.41, -7.22, 16.13], [-7.22, -5.41, 17.17], [-7.22, -7.22, 19.31], [-5.42, -5.42, 19.32], [-5.4, -7.24, 21.46], [-7.23, -5.4, 22.51], [-5.42, -3.61, 7.51], [-7.22, -1.8, 8.64], [-7.22, -3.61, 10.78], [-5.42, -1.81, 10.78], [-5.41, -3.61, 12.94], [-7.22, -1.8, 13.97], [-5.41, -3.61, 16.13], [-7.22, -1.8, 17.17], [-7.22, -3.61, 19.32], [-5.42, -1.8, 19.32], [-5.41, -3.61, 21.47], [-7.23, -1.73, 22.53], [-9.03, -14.44, 7.51], [-3.61, -12.63, 8.64], [-3.61, -14.44, 10.78], [-9.03, -12.63, 10.78], [-9.02, -14.44, 12.94], [-3.61, -12.63, 13.97], [-9.02, -14.44, 16.13], [-3.61, -12.63, 17.17], [-3.61, -14.43, 19.29], [-9.03, -12.64, 19.29], [-9.02, -14.42, 21.41], [-3.61, -12.62, 22.5], [-9.03, -10.83, 7.51], [-3.61, -9.02, 8.64], [-3.61, -10.83, 10.78], [-1.81, -9.02, 10.78], [-9.02, -10.83, 12.94], [-3.61, -9.02, 13.97], [-9.02, -10.83, 16.13], [-3.61, -9.02, 17.17], [-3.61, -10.83, 19.29], [-1.81, -9.03, 19.3], [-9.02, -10.85, 21.4], [-3.61, -9.12, 22.52], [-1.81, -7.22, 7.51], [-3.61, -5.41, 8.64], [-3.61, -7.22, 10.78], [-1.81, -5.42, 10.78], [-1.8, -7.22, 12.94], [-3.61, -5.41, 13.97], [-1.8, -7.22, 16.13], [-3.61, -5.41, 17.17], [-3.61, -7.23, 19.31], [-1.81, -5.42, 19.32], [-1.8, -7.25, 21.45], [-3.62, -5.5, 22.53], [-1.81, -3.61, 7.51], [-3.61, -1.8, 8.64], [-3.61, -3.61, 10.78], [-1.81, -1.81, 10.78], [-1.8, -3.61, 12.94], [-3.61, -1.8, 13.97], [-1.8, -3.61, 16.13], [-3.61, -1.8, 17.17], [-3.61, -3.62, 19.32], [-1.81, -1.8, 19.32], [-1.8, -3.62, 21.46], [-3.62, -1.83, 22.51], [-5.42, -18.05, 7.51], [-7.22, -16.24, 8.64], [-7.22, -18.05, 10.78], [-5.42, -16.24, 10.78], [-1.8, 0.0, 12.94], [-7.22, -16.24, 13.97], [-1.8, 0.0, 16.13], [-7.22, -16.24, 17.17], [-3.61, -0.0, 19.32], [-5.42, -16.24, 19.31], [-5.4, -18.03, 21.46], [-7.23, -16.24, 22.49], [-9.03, -18.05, 7.51], [-3.61, -16.24, 8.64], [-3.61, -18.05, 10.78], [-9.03, -16.24, 10.78], [-5.41, 0.0, 12.94], [-3.61, -16.24, 13.97], [-5.41, 0.0, 16.13], [-3.61, -16.24, 17.17], [-3.61, -18.04, 19.31], [-9.03, -16.24, 19.3], [-9.02, -18.02, 21.45], [-3.62, -16.14, 22.53], [-6.64, -14.67, 35.69], [-5.42, -12.66, 35.28], [-7.86, -12.66, 34.33], [-5.45, -12.66, 32.76], [-7.83, -12.66, 31.95], [-6.61, -14.67, 31.17], [-7.69, -12.66, 29.53], [-6.47, -14.66, 28.74], [-5.23, -12.66, 27.96], [-6.4, -14.67, 26.35], [-5.24, -16.68, 25.5], [-7.65, -12.66, 24.92], [-3.03, -12.66, 35.69], [-9.02, -10.65, 35.28], [-4.25, -10.66, 34.33], [-9.06, -10.66, 32.76], [-4.22, -10.65, 31.95], [-3.0, -12.66, 31.17], [-4.08, -10.65, 29.53], [-2.86, -12.66, 28.74], [-8.85, -10.66, 27.92], [-2.86, -12.66, 26.31], [-8.87, -14.67, 25.46], [-4.06, -10.63, 24.74], [-6.64, -10.66, 35.69], [-5.42, -8.65, 35.28], [-7.86, -8.65, 34.33], [-5.45, -8.65, 32.76], [-7.83, -8.65, 31.95], [-6.61, -10.66, 31.17], [-7.69, -8.65, 29.53], [-6.47, -10.65, 28.74], [-5.23, -8.65, 27.96], [-6.41, -10.65, 26.35], [-5.24, -12.66, 25.5], [-7.65, -8.64, 24.91], [-3.03, -8.65, 35.69], [-1.81, -6.64, 35.28], [-4.25, -6.64, 34.33], [-1.84, -6.64, 32.76], [-4.22, -6.64, 31.95], [-3.0, -8.65, 31.17], [-4.08, -6.64, 29.53], [-2.86, -8.65, 28.74], [-1.63, -6.64, 27.94], [-2.85, -8.64, 26.33], [-8.87, -10.65, 25.46], [-4.05, -6.62, 24.82], [-6.64, -6.64, 35.69], [-5.42, -4.64, 35.28], [-7.86, -4.64, 34.33], [-5.45, -4.64, 32.76], [-7.83, -4.64, 31.95], [-6.61, -6.64, 31.17], [-7.69, -4.64, 29.53], [-6.47, -6.64, 28.75], [-5.23, -4.64, 27.95], [-6.42, -6.64, 26.36], [-5.24, -8.63, 25.5], [-7.65, -4.64, 24.88], [-3.03, -4.64, 35.69], [-1.81, -2.63, 35.28], [-4.25, -2.63, 34.33], [-1.84, -2.63, 32.76], [-4.22, -2.63, 31.95], [-3.0, -4.64, 31.17], [-4.08, -2.63, 29.53], [-2.86, -4.64, 28.75], [-1.62, -2.63, 27.95], [-2.83, -4.64, 26.36], [-1.65, -6.64, 25.48], [-4.04, -2.63, 24.87], [-6.64, -2.63, 35.69], [-5.42, -0.63, 35.28], [-0.64, -0.63, 34.33], [-5.45, -0.63, 32.76], [-0.61, -0.63, 31.95], [-6.61, -2.63, 31.17], [-0.47, -0.63, 29.53], [-6.47, -2.63, 28.75], [-5.24, -0.63, 27.94], [-6.43, -2.63, 26.36], [-5.24, -4.62, 25.5], [-0.44, -0.65, 24.82], [-3.03, -0.63, 35.69], [-5.42, -16.67, 35.28], [-7.86, -16.67, 34.33], [-5.45, -16.67, 32.76], [-7.83, -16.67, 31.95], [-3.0, -0.63, 31.17], [-7.69, -16.67, 29.53], [-2.86, -0.63, 28.75], [-5.23, -16.67, 27.96], [-2.81, -0.63, 26.36], [-1.64, -2.65, 25.5], [-7.65, -16.68, 24.91], [-10.25, -16.67, 35.69], [-9.02, -14.66, 35.28], [-4.25, -14.67, 34.33], [-9.06, -14.67, 32.76], [-4.22, -14.66, 31.95], [-10.22, -16.67, 31.17], [-4.08, -14.67, 29.53], [-10.08, -16.67, 28.75], [-8.85, -14.66, 27.92], [-10.06, -16.68, 26.34], [-5.25, -0.62, 25.48], [-4.05, -14.69, 24.74]], "relaxed_positions_A": [[-5.42, -14.44, 7.51], [-7.22, -12.63, 8.64], [-7.22, -14.44, 10.78], [-5.42, -12.63, 10.78], [-5.41, -14.44, 12.94], [-7.22, -12.63, 13.97], [-5.41, -14.44, 16.13], [-7.22, -12.63, 17.17], [-7.22, -14.44, 19.31], [-5.42, -12.63, 19.31], [-5.41, -14.42, 21.45], [-7.25, -12.63, 22.51], [-5.42, -10.83, 7.51], [-7.22, -9.02, 8.64], [-7.22, -10.83, 10.78], [-5.42, -9.02, 10.78], [-5.41, -10.83, 12.94], [-7.22, -9.02, 13.97], [-5.41, -10.83, 16.13], [-7.22, -9.02, 17.17], [-7.22, -10.83, 19.31], [-5.42, -9.02, 19.32], [-5.41, -10.84, 21.45], [-7.25, -9.02, 22.52], [-5.42, -7.22, 7.51], [-7.22, -5.41, 8.64], [-7.22, -7.22, 10.78], [-5.42, -5.42, 10.78], [-5.41, -7.22, 12.94], [-7.22, -5.41, 13.97], [-5.41, -7.22, 16.13], [-7.22, -5.41, 17.17], [-7.23, -7.22, 19.32], [-5.42, -5.42, 19.33], [-5.41, -7.24, 21.47], [-7.25, -5.38, 22.55], [-5.42, -3.61, 7.51], [-7.22, -1.8, 8.64], [-7.22, -3.61, 10.78], [-5.42, -1.81, 10.78], [-5.41, -3.61, 12.94], [-7.22, -1.8, 13.97], [-5.41, -3.61, 16.13], [-7.22, -1.8, 17.17], [-7.23, -3.6, 19.33], [-5.42, -1.8, 19.33], [-5.42, -3.61, 21.48], [-7.25, -1.72, 22.57], [-9.03, -14.44, 7.51], [-3.61, -12.63, 8.64], [-3.61, -14.44, 10.78], [-9.03, -12.63, 10.78], [-9.02, -14.44, 12.94], [-3.61, -12.63, 13.97], [-9.02, -14.44, 16.13], [-3.61, -12.63, 17.17], [-3.62, -14.44, 19.31], [-9.02, -12.63, 19.3], [-9.04, -14.42, 21.43], [-3.61, -12.63, 22.49], [-9.03, -10.83, 7.51], [-3.61, -9.02, 8.64], [-3.61, -10.83, 10.78], [-1.81, -9.02, 10.78], [-9.02, -10.83, 12.94], [-3.61, -9.02, 13.97], [-9.02, -10.83, 16.13], [-3.61, -9.02, 17.17], [-3.62, -10.83, 19.3], [-1.81, -9.02, 19.31], [-9.04, -10.84, 21.42], [-3.62, -9.1, 22.54], [-1.81, -7.22, 7.51], [-3.61, -5.41, 8.64], [-3.61, -7.22, 10.78], [-1.81, -5.42, 10.78], [-1.8, -7.22, 12.94], [-3.61, -5.41, 13.97], [-1.8, -7.22, 16.13], [-3.61, -5.41, 17.17], [-3.62, -7.22, 19.32], [-1.81, -5.42, 19.33], [-1.83, -7.24, 21.45], [-3.64, -5.5, 22.57], [-1.81, -3.61, 7.51], [-3.61, -1.8, 8.64], [-3.61, -3.61, 10.78], [-1.81, -1.81, 10.78], [-1.8, -3.61, 12.94], [-3.61, -1.8, 13.97], [-1.8, -3.61, 16.13], [-3.61, -1.8, 17.17], [-3.62, -3.61, 19.33], [-1.81, -1.8, 19.34], [-1.82, -3.61, 21.47], [-3.64, -1.84, 22.55], [-5.42, -18.05, 7.51], [-7.22, -16.24, 8.64], [-7.22, -18.05, 10.78], [-5.42, -16.24, 10.78], [-1.8, 0.0, 12.94], [-7.22, -16.24, 13.97], [-1.8, 0.0, 16.13], [-7.22, -16.24, 17.17], [-3.62, -0.0, 19.33], [-5.42, -16.24, 19.32], [-5.41, -18.03, 21.47], [-7.25, -16.25, 22.53], [-9.03, -18.05, 7.51], [-3.61, -16.24, 8.64], [-3.61, -18.05, 10.78], [-9.03, -16.24, 10.78], [-5.41, 0.0, 12.94], [-3.61, -16.24, 13.97], [-5.41, 0.0, 16.13], [-3.61, -16.24, 17.17], [-3.62, -18.04, 19.33], [-9.03, -16.24, 19.32], [-9.04, -18.02, 21.46], [-3.63, -16.16, 22.55], [-6.54, -14.67, 35.81], [-5.32, -12.66, 35.4], [-7.76, -12.66, 34.45], [-5.36, -12.66, 32.88], [-7.74, -12.66, 32.07], [-6.51, -14.67, 31.29], [-7.6, -12.66, 29.65], [-6.38, -14.67, 28.86], [-5.17, -12.66, 28.06], [-6.38, -14.67, 26.47], [-5.19, -16.7, 25.6], [-7.6, -12.66, 24.99], [-2.93, -12.66, 35.81], [-8.93, -10.66, 35.4], [-4.15, -10.66, 34.45], [-8.97, -10.66, 32.88], [-4.13, -10.65, 32.07], [-2.9, -12.66, 31.29], [-3.99, -10.66, 29.65], [-2.77, -12.66, 28.86], [-8.79, -10.65, 28.05], [-2.78, -12.67, 26.45], [-8.81, -14.67, 25.58], [-4.0, -10.64, 25.02], [-6.54, -10.66, 35.81], [-5.32, -8.65, 35.4], [-7.76, -8.65, 34.45], [-5.36, -8.65, 32.88], [-7.74, -8.65, 32.07], [-6.51, -10.66, 31.29], [-7.6, -8.65, 29.65], [-6.38, -10.66, 28.86], [-5.16, -8.65, 28.07], [-6.39, -10.65, 26.48], [-5.19, -12.67, 25.59], [-7.59, -8.64, 24.98], [-2.93, -8.65, 35.81], [-1.71, -6.64, 35.4], [-4.15, -6.65, 34.45], [-1.75, -6.65, 32.88], [-4.13, -6.64, 32.07], [-2.9, -8.65, 31.29], [-3.99, -6.65, 29.65], [-2.77, -8.65, 28.86], [-1.55, -6.64, 28.06], [-2.77, -8.61, 26.46], [-8.81, -10.65, 25.58], [-3.98, -6.61, 24.94], [-6.54, -6.65, 35.81], [-5.32, -4.64, 35.4], [-7.76, -4.64, 34.45], [-5.36, -4.64, 32.88], [-7.74, -4.64, 32.07], [-6.51, -6.65, 31.29], [-7.6, -4.64, 29.65], [-6.38, -6.65, 28.86], [-5.16, -4.65, 28.07], [-6.37, -6.64, 26.47], [-5.19, -8.62, 25.6], [-7.58, -4.64, 24.96], [-2.93, -4.64, 35.81], [-1.71, -2.63, 35.4], [-4.15, -2.64, 34.45], [-1.75, -2.63, 32.88], [-4.13, -2.63, 32.07], [-2.9, -4.64, 31.29], [-3.99, -2.63, 29.65], [-2.77, -4.64, 28.86], [-1.55, -2.63, 28.07], [-2.76, -4.62, 26.47], [-1.58, -6.64, 25.59], [-3.97, -2.63, 24.96], [-6.54, -2.63, 35.81], [-5.32, -0.63, 35.4], [-0.54, -0.63, 34.45], [-5.36, -0.63, 32.88], [-0.52, -0.63, 32.07], [-6.51, -2.64, 31.29], [-0.38, -0.63, 29.65], [-6.38, -2.64, 28.86], [-5.16, -0.64, 28.06], [-6.37, -2.65, 26.47], [-5.18, -4.62, 25.6], [-0.37, -0.66, 24.94], [-2.93, -0.63, 35.81], [-5.32, -16.67, 35.4], [-7.76, -16.67, 34.45], [-5.36, -16.67, 32.88], [-7.74, -16.67, 32.07], [-2.9, -0.63, 31.29], [-7.6, -16.67, 29.65], [-2.77, -0.63, 28.86], [-5.16, -16.67, 28.07], [-2.76, -0.63, 26.47], [-1.57, -2.64, 25.6], [-7.59, -16.68, 24.98], [-10.15, -16.67, 35.81], [-8.93, -14.67, 35.4], [-4.15, -14.67, 34.45], [-8.97, -14.67, 32.88], [-4.13, -14.67, 32.07], [-10.12, -16.67, 31.29], [-3.99, -14.67, 29.65], [-9.99, -16.67, 28.86], [-8.78, -14.67, 28.05], [-9.99, -16.7, 26.46], [-5.19, -0.63, 25.59], [-4.0, -14.7, 24.98]], "largest_force_eV_per_A": 0.039}, "notes_on_the_results": {"warnings": ["ZrSiSe has few states at its Fermi level, which its faces, strain or doping can therefore move, and it's calculated without spin–orbit coupling."]}, "run_times": ["structure search with the learned potential PET-MAD and D3 (228 atoms): 301 s on 16 vCPUs (AMD EPYC).", "r²SCAN+rVV10 relaxation of a slab in our DFT code, 3 runs (108 to 228 atoms): 197 to 1,625 s each on 16 vCPUs (Intel Xeon).", "r²SCAN+rVV10 single point of a slab in our DFT code (228 atoms): 358 s on 60 vCPUs (AMD EPYC).", "r²SCAN+rVV10 single point of a slab in our DFT code, 2 runs (108 to 120 atoms): 383 to 421 s each on 16 vCPUs (Intel Xeon)."]}